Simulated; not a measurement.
{"series": "a molecule that passivates one dangling bond and frees an H atom (at H118, a dangling bond on Ga, backed by three As) in a stack of Al₂O₃ on In₀.₅Ga₀.₅As(110), by the molecule", "what_changes": "the molecule", "about": "These values are gathered from the members' own records, and the series may have further members that aren't given here. A pair of members is compared in the methods that have both. The methods disagree on it if two put it in opposite orders, each by more than any stated margin, and it's otherwise too close to tell if one is within that margin. Signs are counted likewise. A percentage is null where the mean size is within the margin. Agreement between methods doesn't show that they're right.", "quantities": [{"quantity": "the reaction energy between the separated reactants and products, in eV", "methods_and_checks": ["Plane-wave PAW DFT, with waves that fade out about a cutoff of 510 eV and end at 561, the one k-point (¼, ¼, ¼) and 0.01 eV of Gaussian smearing. A learned potential proposed each route, and r²SCAN and HSE06 each relaxed its ends and its elastic band, unless a member's note says otherwise. The other hybrids are single points on HSE06's path, and the other functionals on r²SCAN's. Each member has its own lowest route, so the partner atoms can differ, as well as what the series changes. A route has a start and an end. Each is this route's own local minimum, with the reactants or the products side by side, and their lowest form can lie well under it. A site alone was relaxed once from the clean stack's structure, with no search for lower forms. Against 10 measured activation energies of H₂'s reaction with dangling bonds and of the H's loss, with zero-point terms, HSE06 was 0.35 eV off on average (16% of their size). That missed our marks, but beat predicting no change between like cases. The others' mean misses were: HISS 0.36 eV (17%), r²SCAN 0.39 eV (18%). At the Si and Ge of a channel, its barriers counted from H₂ in the gas were on average 0.33 eV too low (21%), and its energies to free an H atom 0.48 eV too high (18%). Some of the measured barriers count from H₂ dissolved in the oxide, which could move that first error by 0.1 eV (6%) either way. Those are all in Si, SiGe, SiC or SiO₂, and no other material's, passivant's or step's energy was checked. On Al₂O₃ on In₀.₅Ga₀.₅As(110): Its faces' As was allowed to bond to the film's metal but not to O, which sets a large dipole. Six As and two Ga atoms there are threefold. In HSE06 the film's bands, and probably its defects' levels with them, lie 1.5 eV lower against the channel than on a cation-terminated (001) face, and the barrier for electrons is 1.2 eV in place of 2.8. Measured barriers are nearer the latter."], "members": [{"member": "HF", "note": "In HSE06 and r²SCAN the H that is given off ends bonded to As12, and not as a free atom.", "HSE06": 0.69, "HISS": 0.56, "LC-ωPBE": 0.35, "r²SCAN": 0.57, "r²SCAN+rVV10": 0.49, "RPBE": 0.94}, {"member": "H₂", "note": "In HSE06 and r²SCAN the H that is given off ends bonded to As7, and not as a free atom. In HSE06 and r²SCAN an atom over 5 Å away moves by over 0.4 Å between the ends, so the energies may include a change in the stack itself. In r²SCAN another route's end, with the products placed otherwise, lies 0.14 eV under this one's, so the barrier from there is that much higher.", "HSE06": 1.49, "HISS": 1.4, "LC-ωPBE": 1.21, "r²SCAN": 1.58, "r²SCAN+rVV10": 1.55, "RPBE": 1.77}], "agreement": {"margin": 0.05, "all methods": {"on_each_member's_sign": {"agree": 2, "disagree": 0}, "on_each_pair's_order": {"agree": 1, "disagree": 0}}, "HISS against HSE06": {"on_each_member's_sign": {"agree": 2, "disagree": 0}, "on_each_pair's_order": {"agree": 1, "disagree": 0}, "mean_difference": -0.11, "mean_absolute_difference_as_percent_of_the_mean_size": 10.1, "mean_absolute_difference_in_changes_between_members_as_percent_of_their_mean_size": 5.0}, "LC-ωPBE against HSE06": {"on_each_member's_sign": {"agree": 2, "disagree": 0}, "on_each_pair's_order": {"agree": 1, "disagree": 0}, "mean_difference": -0.31, "mean_absolute_difference_as_percent_of_the_mean_size": 28.4, "mean_absolute_difference_in_changes_between_members_as_percent_of_their_mean_size": 7.5}, "r²SCAN against HSE06": {"on_each_member's_sign": {"agree": 2, "disagree": 0}, "on_each_pair's_order": {"agree": 1, "disagree": 0}, "mean_difference": -0.015, "mean_absolute_difference_as_percent_of_the_mean_size": 9.6, "mean_absolute_difference_in_changes_between_members_as_percent_of_their_mean_size": 26.3}, "r²SCAN+rVV10 against HSE06": {"on_each_member's_sign": {"agree": 2, "disagree": 0}, "on_each_pair's_order": {"agree": 1, "disagree": 0}, "mean_difference": -0.07, "mean_absolute_difference_as_percent_of_the_mean_size": 11.9, "mean_absolute_difference_in_changes_between_members_as_percent_of_their_mean_size": 32.5}, "RPBE against HSE06": {"on_each_member's_sign": {"agree": 2, "disagree": 0}, "on_each_pair's_order": {"agree": 1, "disagree": 0}, "mean_difference": 0.265, "mean_absolute_difference_as_percent_of_the_mean_size": 24.3, "mean_absolute_difference_in_changes_between_members_as_percent_of_their_mean_size": 3.8}}}]}